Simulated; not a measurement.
{"title": "SiH₂(g) → SiH₂*, at a bare C atom on otherwise H-covered diamond(001)-2×1", "sort": "addition to dangling bonds", "process": "epitaxy on diamond from the vapour, or its doping, pretreatment or contamination", "equation": "SiH₂(g) → SiH₂*", "surface": "H-covered diamond(001)-2×1: rows of dimers, eight to a cell. Each dangling bond bears H, except at the reacting site. The site is the two atoms of one dimer (C and C), of which the first bears nothing and the second H. The step takes place at the first of those two atoms. What it costs to uncover a site isn't counted. In the equation, * marks a group on the surface.", "molecules": ["silylene"], "series": [{"series": "addition to dangling bonds, as the reaction changes (crystal: diamond; face: (001)-2×1; cover of the other sites: H; other atom's group: H; at a bare C atom)", "what_changes": "the reaction", "here": "SiH₂(g) → SiH₂*"}, {"series": "addition to dangling bonds, as the crystal changes (reaction: SiH₂(g) → SiH₂*; face: (001)-2×1; cover of the other sites: H; other atom's group: H)", "what_changes": "the crystal", "here": "diamond, at a bare C atom"}, {"series": "addition to dangling bonds, as the face changes (reaction: SiH₂(g) → SiH₂*; crystal: diamond; cover of the other sites: H; other atom's group: H; at a bare C atom)", "what_changes": "the face", "here": "(001)-2×1"}], "method": {"slab": "The slab has 7 atomic layers, and was built at the bulk's r²SCAN+rVV10 lattice constants. Its lowest two layers are held, as is the underside's ending of H on dimers. The top's reconstruction and cover were chosen, and weren't tested against others. For this record DFT relaxed all but the 48 held atoms of the slab's 143 (C₁₁₂H₃₁), in a periodic cell of 10.06 by 10.06 Å at 90° (1.01 nm²) that is 22.5 Å high.", "dft": "Plane-wave PAW DFT in our DFT code, with a cutoff of 510 eV (around which the plane waves fade out), a 2×2 mesh of k-points shifted from Γ by 0.5 and 0.5 of a step, Gaussian smearing of 0.02 eV and a dipole correction. Each gas is one molecule in a box, at the same cutoff. Structures were converged on r²SCAN+rVV10's own forces, to 0.03 eV/Å unless a doubt says otherwise, by our optimiser, in which a learned potential only chooses the next point. Each energy is then a single point with a search for lower electronic states, magnetic ones included. The values in HSE06-D3(BJ), rev-vdW-DF2, RPBE and ωB97M-V are such single points on r²SCAN+rVV10's structures, and not those methods' own minima or saddles. RPBE has no dispersion term, so can put a state that dispersion binds, as it does a large adsorbed molecule, far too high.", "search": "Paths were searched with the potential PET-MAD (PET-MAD-S 1.6, learned from r²SCAN without spin), with D3(BJ) added. From 1 choice of reacting atoms it relaxed 80 poses with the bonds half made, tried to climb from 6 of them to saddles, and drove the bonds from 10 other starts, and found 10 paths, repeats included. One of the lowest paths was then tried in DFT. A lower path, or another reaction altogether, may exist. Any barrier between the gas and the path's start wasn't searched for in DFT.", "clusters": "A value “on a cluster” is the slab's in ωB97M-V, plus the named method's less ωB97M-V's on C4H11Si, which is cut from each structure around the reacting atoms, with H on its 8 cut bonds. A gas is its own cluster. Those runs are our DFT code's, all-electron and scalar-relativistic, with the functionals in x2c-TZVPPall with added diffuse functions, and with no counterpoise correction. CCSD(T) is on restricted Hartree–Fock orbitals, with a frozen core and frozen natural orbitals, in x2c-TZVPPall, and MP2 adds the step to x2c-QZVPPall with diffuse functions, without extrapolating. Whatever the cluster leaves out, such as most of a molecule's binding by dispersion, stays the hybrid's. As a test of the cut, the change from r²SCAN+rVV10 to ωB97M-V in the reaction energy differs by 0.05 eV between cluster and slab, or 1% of that value.", "zero_point_terms": "They are harmonic, from the vibrations of 8 atoms at and around the reacting bonds, with all the others held. Each is for r²SCAN+rVV10's own states, and needn't suit a method whose value is between others.", "warnings": "The optimiser's points go through the program's interface for dynamics, which can warn of a trajectory's energy whenever the search jumps to an unrelated structure. A real change of electronic state at a given structure shows against its single point, and is then listed as a doubt."}, "known_errors": ["This sort of step missed our check against measurements. Against the measured activation energy of acetylene's sticking on Si(001), with zero-point terms added and the lowest of our mechanisms, r²SCAN+rVV10 was 0.50 eV too low (311% of its size). On the same structures the error was 0.48 eV (302%) in HSE06-D3(BJ), 0.41 eV (255%) in rev-vdW-DF2, 0.01 eV (6%) in RPBE. An apparent activation energy of sticking is only a rough measure of the saddle's energy from the gas.", "In 94 random steps of this kind, a second search with two to four times the tries found a path more than 0.1 eV lower, or one with no barrier, in 6, where barriers averaged 1.0 eV. Six slower ones hadn't ended, and neither search can find a mechanism that wasn't among its routes.", "On our structures, mostly of non-metals, VASP's single points repeated 133 of r²SCAN+rVV10's barriers to 0.008 eV on average (1% of their mean size), and 159 reaction energies to 0.012 eV (1%). A finer k-mesh moved such values by under 0.01 eV on average (under 1%), and by 0.17 eV at most.", "Energies are electronic ones, extrapolated to no smearing, with no zero-point, thermal or entropy terms and no spin–orbit coupling. They hold for this slab and coverage, and the slab's size wasn't varied for this case."], "doubts": ["Some of these results are doubtful; see the notes after them."], "reacting_bonds": {"site_and_mechanism": "one Si atom bonds to the bare site", "bonds_to_form": ["Si144–C6"]}, "outcome": "No barrier was found along this path. DFT followed it downhill to the reacted state. It starts 0.46 eV below the reactants apart, with the gas's nearest atom 2.8 Å from one of the surface's.", "values": [{"quantity": "barrier from the path's start to its end", "definition": "No saddle was found, in r²SCAN+rVV10. The other methods didn't test that.", "eV": {"r²SCAN+rVV10": 0.0}}, {"quantity": "reaction energy", "definition": "The energy of the path's end less that of the reactants apart. It's negative where the step releases energy. The product is the minimum in which this path ends, and may not be the lowest.", "eV": {"r²SCAN+rVV10": -3.06, "CCSD(T) on a cluster": -2.95, "HSE06-D3(BJ)": -3.14, "rev-vdW-DF2": -2.89, "RPBE": -2.26, "ωB97M-V": -2.88}, "agreement": "The slab's 4 methods with dispersion agree on the sign, and span 0.26 eV, or 8% of r²SCAN+rVV10's value. RPBE, without dispersion, has the same sign as r²SCAN+rVV10.", "zero_point_term_to_add_eV": {"r²SCAN+rVV10": 0.15}}], "states": {"about": "All of these are r²SCAN+rVV10's, unless a key names another method. An atom's number is its place in the cell, and a bonded neighbour is any atom within about 1.3 times the sum of the covalent radii, which at a saddle can be a mere contact. Energies count from the surface before the step, with any arriving gas far away. Stiff vibrations are the harmonic ones above 1300 cm⁻¹, of the atoms around the reacting bonds alone. Atoms' moments are Hirshfeld's. A slab's gap and edges are those of the whole thin slab at its k-points, surface states and underside included, so they aren't the material's own. Those points omit Γ, so they can overstate even the slab's gap, and serve only to compare states. Where a molecule has no bound empty level, its LUMO is a state of its box. The dipole is the whole cell's, and is positive where its positive end is on top.", "in_order": [{"state": "the surface before the step", "is": "a minimum", "stiff_vibrations_per_cm": [3022], "bonded_neighbours_Å": {"C6": "C22 1.51, C26 1.51, C7 1.59"}, "bader_charges_e": {"C6": -0.09}, "moments_muB": {"cell": 1.0, "C6": 0.65}, "gap_eV": {"r²SCAN+rVV10": 2.67, "HSE06-D3(BJ)": 3.39}, "band_edges_from_the_vacuum_eV": {"r²SCAN+rVV10": {"highest_filled": -4.39, "lowest_empty": -1.72}, "HSE06-D3(BJ)": {"highest_filled": -4.82, "lowest_empty": -1.44}}, "dipole_e_Å": 0.03}, {"state": "the arriving gas", "is": "a molecule of SiH₂", "stiff_vibrations_per_cm": [2040, 2044], "bonded_neighbours_Å": {"Si144": "H146 1.52, H145 1.52"}, "bader_charges_e": {"Si144": 1.38}, "homo_lumo_gap_eV": {"r²SCAN+rVV10": 2.58, "HSE06-D3(BJ)": 3.01}}, {"state": "the path's start", "is": "no minimum, but the point from which DFT's free relaxation began, as the potential's search placed it", "energy_eV": -0.46, "lengths_Å": {"Si144–C6": 3.4}}, {"state": "the path's end", "is": "a minimum", "energy_eV": -3.06, "lengths_Å": {"Si144–C6": 1.9}, "stiff_vibrations_per_cm": [2165, 2189, 3026], "bonded_neighbours_Å": {"C6": "C22 1.56, C26 1.56, C7 1.65, Si144 1.90", "Si144": "H146 1.49, H145 1.49, C6 1.90"}, "bader_charges_e": {"C6": -0.73, "Si144": 2.07, "sum over the atoms from the gas": 0.67}, "moments_muB": {"cell": 1.0, "Si144": 0.69}, "gap_eV": {"r²SCAN+rVV10": 2.25, "HSE06-D3(BJ)": 2.71}, "dipole_e_Å": -0.09}]}, "structures": {"about": "Positions in Å of the reacting groups and the atoms that hold them, with the vacuum along +z. The slab is periodic in its plane, so two bonded atoms may be printed a cell apart. The minima and saddles are r²SCAN+rVV10's.", "the path's start": "C6 4.25 3.77 12.12; C7 5.85 3.77 12.19; C22 3.85 2.50 11.40; C26 3.85 5.04 11.40; Si144 3.79 3.31 15.46; H145 5.28 3.24 15.73; H146 3.49 4.14 16.72", "the path's end": "C6 4.22 3.77 12.23; C7 5.87 3.77 12.18; C22 3.86 2.50 11.39; C26 3.86 5.05 11.40; Si144 3.65 3.65 14.04; H145 4.66 2.90 14.85; H146 3.45 4.96 14.72"}, "notes_on_the_results": {"doubts": ["The single point of the arriving gas has a force of 0.24 eV/Å, where the run that made its structure had 0.01."]}, "run_times": ["relaxations with the learned potential PET-MAD and D3(BJ) (143 atoms): 47 s on 8 vCPUs (AMD EPYC).", "search for the step's paths with the learned potential PET-MAD and D3(BJ) (146 atoms): 517 s on 16 vCPUs (AMD EPYC).", "r²SCAN+rVV10 relaxation in our DFT code, with the learned potential PET-MAD choosing the steps (143 atoms): 267 s on 16 vCPUs (Intel Xeon).", "r²SCAN+rVV10 single point in our DFT code, with a search for lower electronic states, 3 runs (143 to 146 atoms): 175 to 239 s each on 16 vCPUs (Intel Xeon).", "r²SCAN+rVV10 relaxation of a molecule in our DFT code, with the learned potential PET-MAD choosing the steps (3 atoms): 16 s on 8 vCPUs (AMD EPYC).", "r²SCAN+rVV10 single point of a molecule in our DFT code, with a search for lower electronic states (3 atoms): 55 s on 8 vCPUs (AMD EPYC).", "r²SCAN+rVV10 search for saddles and their ends in our DFT code, with the learned potential PET-MAD choosing the steps (146 atoms): 452 s on 16 vCPUs (Intel Xeon).", "rev-vdW-DF2 single point of a molecule in our DFT code, with a search for lower electronic states (3 atoms): 14 s on 8 vCPUs (AMD EPYC).", "RPBE single point of a molecule in our DFT code, with a search for lower electronic states (3 atoms): 8 s on 8 vCPUs (AMD EPYC).", "HSE06-D3(BJ) single point of a molecule in our DFT code, with a search for lower electronic states (3 atoms): 20 s on 8 vCPUs (AMD EPYC).", "ωB97M-V single point of a molecule in our DFT code, with a search for lower electronic states (3 atoms): 45 s on 8 vCPUs (AMD EPYC).", "rev-vdW-DF2 single point in our DFT code, with a search for lower electronic states, 2 runs (143 to 146 atoms): 57 to 73 s each on 16 vCPUs (AMD EPYC, Intel Xeon).", "RPBE single point in our DFT code, with a search for lower electronic states, 2 runs (143 to 146 atoms): 71 to 141 s each on 16 vCPUs (AMD EPYC, Intel Xeon).", "HSE06-D3(BJ) single point in our DFT code, with a search for lower electronic states, 2 runs (143 to 146 atoms): 16 to 19 s each on one H100.", "ωB97M-V single point in our DFT code, with a search for lower electronic states, 2 runs (143 to 146 atoms): 35 to 41 s each on one H100.", "r²SCAN+rVV10 force constants by finite differences in our DFT code, 2 runs (143 to 146 atoms): 610 to 682 s each on 16 vCPUs (AMD EPYC, Intel Xeon).", "r²SCAN+rVV10 force constants by finite differences in our DFT code (3 atoms): 43 s on 8 vCPUs (AMD EPYC).", "single points of a molecule or a capped cluster in HSE06-D3(BJ), ωB97M-V, r²SCAN+rVV10, in a triple-zeta basis, in our DFT code, 3 runs (3 to 16 atoms): 4 to 12 s each on 8 vCPUs (AMD EPYC, AMD EPYC 9755).", "CCSD(T) of a molecule or a capped cluster in a triple-zeta basis, with MP2 in a quadruple-zeta one, in our DFT code, 3 runs (3 to 16 atoms): 5 to 123 s each on 8 vCPUs (AMD EPYC, AMD EPYC 9755)."]}